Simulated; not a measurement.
{"material": "Si₀.₇₅Ge₀.₁₅₆₂₅Sn₀.₀₉₃₇₅/Ge on Si₀.₃₄₃₇₅Ge₀.₆₅₆₂₅(001)", "family": "junctions of silicon, germanium and tin", "design": {"substrate": "Si0.34375Ge0.65625", "face": "001", "first": "Si0.75Ge0.15625Sn0.09375", "second": "Ge"}, "junction": "Si₀.₇₅Ge₀.₁₅₆₂₅Sn₀.₀₉₃₇₅/Ge on Si₀.₃₄₃₇₅Ge₀.₆₅₆₂₅(001)", "substrate": "Si0.34375Ge0.65625", "face": "001", "method": "VASP 6.6.1. Each layer is strained to the substrate's lattice and relaxed in r²SCAN+rVV10. Its band edges are HSE06's, plus the shift that spin–orbit coupling gives the valence edge in r²SCAN. A superlattice of the two, relaxed in r²SCAN, lines them up. An alloy's conduction edge is the centre of its lowest unfolded valley. In the first layer, high levels have a lower weight in that centre, which falls to nothing between 1.2 and 1.6 eV above the mean energy of the lower half of the valley's weight. In the first layer, the small cell gives only each valley's mean over its equivalent points, which is split as the same strain splits it in the parent crystals, by their HSE06 runs. A parent with no gap, or with no run under this sign of strain, takes a similar crystal's splitting. In group IV, X keeps the small cell's own splitting. An alloy's valence edge comes from the centre of its cell's three top levels, split again by the standard three-band formula, with its parents' calculated splitting under this strain and the cell's own strength of spin–orbit coupling.", "check_against_measurements": {"summary": "Against 19 measured junctions on (001), the barrier for holes missed by 0.10 eV on average, which passed narrowly. Most were measured by only one laboratory each, 17 have pure silicon as one side, and only three differ in tin, by up to 10%. The four barriers for electrons all join silicon to alloys with at most 35% germanium, so those in germanium-rich or tin alloys are unchecked, as are junctions of germanium with its tin alloys, the (110) face and the gaps.", "properties": {"barrier for holes": {"bar": "met", "least_change_taken_as_resolved": "0.2 eV"}, "barrier for electrons": {"bar": "missed, with only four measured junctions against the six needed, though those were 0.05 eV off on average", "least_change_taken_as_resolved": "0.2 eV"}}}, "limits": "The atoms are at rest and the interfaces abrupt. Each layer is taken as coherent and uniform, whether or not it could be grown so. This method's gaps are mostly too small, by up to about 0.3 eV in cubic III–V compounds, 0.5 in cubic II–VI ones and 0.9 in ZnO, so it can close a narrow gap that is really open. Against the centre of the top levels in cells of 256 atoms, in r²SCAN without spin–orbit coupling, an alloy's valence edge was mostly within 0.04 eV, but up to 0.12 too low in alloys of very unlike anions, whose highest, partly localised level lay up to 0.18 above it. The small cell also mixes the valleys, so the conduction edge can lie 0.3 eV or more above the cell's lowest level, and is then uncertain by about 0.1. The check against measurements was made without the lower weight of high levels or the parents' splitting of the valleys, so it doesn't test those steps.", "definition": "A barrier is the step in energy that a carrier meets in passing from the first layer into the second, as the mean of the superlattice's two interfaces. For electrons it is the second layer's conduction edge less the first's, and for holes the first layer's valence edge less the second's.", "barriers_eV": {"HSE06": {"electrons": 0.315, "holes": -0.453}, "HSE06 with spin–orbit coupling": {"electrons": 0.315, "holes": -0.488}}, "alignment_as_calculated": "of type II, with electrons in the first layer and holes in the second, whose edges lie 0.38 eV apart", "first_layer": {"material": "Si0.75Ge0.15625Sn0.09375", "cell": "one special quasirandom structure of 32 atoms", "unstrained_a_by_Vegards_law_A": 5.569, "mean_strain_in_plane_percent": 0.11, "strain_along_growth_axis_percent": -0.28, "mean_tensile_stress_in_plane_GPa": 0.3, "mean_bond_lengths_A": {"Ge–Ge": 2.458, "Ge–Sn": 2.571, "Si–Ge": 2.408, "Si–Si": 2.372, "Si–Sn": 2.529, "Sn–Sn": 2.697}, "band_gap_eV": {"HSE06": 0.932, "HSE06 with spin–orbit coupling": 0.87}, "HSE06_valleys_above_conduction_edge_eV": {"Δ": [0.02, 0.02, 0.0], "X": [0.14, 0.1, 0.02], "L": [0.65, 0.65, 0.65, 0.65], "Γ": [1.71]}, "splitting_of_top_two_valence_bands_from_its_parents_under_this_strain_eV": 0.009, "small_cells_own_highest_level_above_the_valence_edge_eV": 0.056, "structure_before_relaxing": {"cell_A": [[7.884, 0.0, 0.0], [0.0, 7.884, 0.0], [0.0, 0.0, 11.127]], "symbols": ["Ge", "Si", "Si", "Si", "Si", "Si", "Si", "Ge", "Si", "Ge", "Si", "Si", "Si", "Ge", "Ge", "Si", "Si", "Si", "Si", "Si", "Si", "Si", "Si", "Si", "Si", "Sn", "Sn", "Si", "Si", "Si", "Si", "Sn"], "positions_A": [[0.0, 0.0, 0.695], [1.971, 0.0, 2.086], [1.971, 1.971, 3.477], [0.0, 1.971, 4.868], [0.0, 0.0, 6.259], [1.971, 0.0, 7.65], [1.971, 1.971, 9.04], [0.0, 1.971, 10.431], [0.0, 3.942, 0.695], [1.971, 3.942, 2.086], [1.971, 5.913, 3.477], [0.0, 5.913, 4.868], [0.0, 3.942, 6.259], [1.971, 3.942, 7.65], [1.971, 5.913, 9.04], [0.0, 5.913, 10.431], [3.942, 0.0, 0.695], [5.913, 0.0, 2.086], [5.913, 1.971, 3.477], [3.942, 1.971, 4.868], [3.942, 0.0, 6.259], [5.913, 0.0, 7.65], [5.913, 1.971, 9.04], [3.942, 1.971, 10.431], [3.942, 3.942, 0.695], [5.913, 3.942, 2.086], [5.913, 5.913, 3.477], [3.942, 5.913, 4.868], [3.942, 3.942, 6.259], [5.913, 3.942, 7.65], [5.913, 5.913, 9.04], [3.942, 5.913, 10.431]]}, "structure_after_relaxing": {"cell_A": [[7.884, 0.0, 0.0], [0.0, 7.884, 0.0], [0.0, 0.0, 11.106]], "symbols": ["Ge", "Si", "Si", "Si", "Si", "Si", "Si", "Ge", "Si", "Ge", "Si", "Si", "Si", "Ge", "Ge", "Si", "Si", "Si", "Si", "Si", "Si", "Si", "Si", "Si", "Si", "Sn", "Sn", "Si", "Si", "Si", "Si", "Sn"], "positions_A": [[0.012, 0.006, 0.699], [1.978, 0.022, 2.146], [1.951, 1.949, 3.525], [0.009, 1.944, 4.884], [0.03, 0.036, 6.272], [1.959, 0.055, 7.603], [1.999, 1.922, 8.992], [0.032, 1.975, 10.332], [0.107, 3.957, 0.563], [1.945, 3.926, 2.117], [1.978, 5.937, 3.512], [0.124, 5.93, 4.98], [-0.004, 3.901, 6.227], [1.964, 3.876, 7.607], [1.873, 5.955, 8.914], [-0.005, 5.923, 10.369], [3.926, 0.144, 0.785], [5.903, 0.141, 2.053], [5.927, 1.867, 3.597], [3.932, 1.947, 4.888], [3.915, 0.013, 6.292], [5.931, 0.011, 7.606], [5.889, 1.969, 8.99], [3.909, 1.94, 10.362], [3.818, 3.804, 0.647], [5.928, 3.816, 2.01], [5.903, 6.018, 3.568], [3.815, 5.926, 4.989], [3.951, 3.922, 6.247], [5.927, 3.927, 7.597], [6.024, 5.911, 8.917], [3.961, 5.946, 10.414]]}}, "second_layer": {"material": "Ge", "cell": "four atoms", "unstrained_a_by_Vegards_law_A": 5.65, "mean_strain_in_plane_percent": -1.33, "strain_along_growth_axis_percent": 1.02, "mean_tensile_stress_in_plane_GPa": -2.0, "mean_bond_lengths_A": {"Ge–Ge": 2.433}, "band_gap_eV": {"HSE06": 0.794, "HSE06 with spin–orbit coupling": 0.697}, "HSE06_valleys_above_conduction_edge_eV": {"L": [-0.0, -0.0, -0.0, -0.0], "Δ": [0.09, 0.09, 0.32], "Γ": [0.21], "X": [0.3, 0.3, 0.5]}, "r2SCAN_splitting_of_top_two_valence_bands_eV": 0.099, "structure_before_relaxing": {"cell_A": [[3.942, 0.0, 0.0], [0.0, 3.942, 0.0], [0.0, 0.0, 5.721]], "symbols": ["Ge", "Ge", "Ge", "Ge"], "positions_A": [[0.0, 0.0, 0.715], [1.971, 0.0, 2.146], [1.971, 1.971, 3.576], [0.0, 1.971, 5.006]]}, "structure_after_relaxing": {"cell_A": [[3.942, 0.0, 0.0], [0.0, 3.942, 0.0], [0.0, 0.0, 5.708]], "symbols": ["Ge", "Ge", "Ge", "Ge"], "positions_A": [[0.0, -0.0, 0.713], [1.971, 0.0, 2.14], [1.971, 1.971, 3.567], [-0.0, 1.971, 4.994]]}}, "superlattice_before_relaxing": {"cell_A": [[7.884, 0.0, 0.0], [0.0, 7.884, 0.0], [0.0, 0.0, 33.782]], "symbols": ["Ge", "Si", "Si", "Si", "Si", "Si", "Si", "Ge", "Si", "Ge", "Si", "Si", "Si", "Ge", "Ge", "Si", "Si", "Si", "Si", "Si", "Si", "Si", "Si", "Si", "Si", "Sn", "Sn", "Si", "Si", "Si", "Si", "Sn", "Ge", "Si", "Si", "Si", "Si", "Ge", "Si", "Si", "Si", "Si", "Si", "Si", "Si", "Sn", "Sn", "Si", "Ge", "Ge", "Ge", "Ge", "Ge", "Ge", "Ge", "Ge", "Ge", "Ge", "Ge", "Ge", "Ge", "Ge", "Ge", "Ge", "Ge", "Ge", "Ge", "Ge", "Ge", "Ge", "Ge", "Ge", "Ge", "Ge", "Ge", "Ge", "Ge", "Ge", "Ge", "Ge", "Ge", "Ge", "Ge", "Ge", "Ge", "Ge", "Ge", "Ge", "Ge", "Ge", "Ge", "Ge", "Ge", "Ge", "Ge", "Ge"], "positions_A": [[0.012, 0.006, 0.699], [1.978, 0.022, 2.146], [1.951, 1.949, 3.525], [0.009, 1.944, 4.884], [0.03, 0.036, 6.272], [1.959, 0.055, 7.603], [1.999, 1.922, 8.992], [0.032, 1.975, 10.332], [0.107, 3.957, 0.563], [1.945, 3.926, 2.117], [1.978, 5.937, 3.512], [0.124, 5.93, 4.98], [7.88, 3.901, 6.227], [1.964, 3.876, 7.607], [1.873, 5.955, 8.914], [7.879, 5.923, 10.369], [3.926, 0.144, 0.785], [5.903, 0.141, 2.053], [5.927, 1.867, 3.597], [3.932, 1.947, 4.888], [3.915, 0.013, 6.292], [5.931, 0.011, 7.606], [5.889, 1.969, 8.99], [3.909, 1.94, 10.362], [3.818, 3.804, 0.647], [5.928, 3.816, 2.01], [5.903, 6.018, 3.568], [3.815, 5.926, 4.989], [3.951, 3.922, 6.247], [5.927, 3.927, 7.597], [6.024, 5.911, 8.917], [3.961, 5.946, 10.414], [0.012, 0.006, 11.806], [1.978, 0.022, 13.252], [1.951, 1.949, 14.632], [0.009, 1.944, 15.991], [0.107, 3.957, 11.67], [1.945, 3.926, 13.223], [1.978, 5.937, 14.618], [0.124, 5.93, 16.086], [3.926, 0.144, 11.891], [5.903, 0.141, 13.159], [5.927, 1.867, 14.703], [3.932, 1.947, 15.995], [3.818, 3.804, 11.753], [5.928, 3.816, 13.116], [5.903, 6.018, 14.674], [3.815, 5.926, 16.095], [0.0, 0.0, 17.373], [1.971, 0.0, 18.8], [1.971, 1.971, 20.227], [0.0, 1.971, 21.654], [0.0, 0.0, 23.081], [1.971, 0.0, 24.508], [1.971, 1.971, 25.934], [0.0, 1.971, 27.361], [0.0, 0.0, 28.788], [1.971, 0.0, 30.215], [1.971, 1.971, 31.642], [0.0, 1.971, 33.069], [0.0, 3.942, 17.373], [1.971, 3.942, 18.8], [1.971, 5.913, 20.227], [0.0, 5.913, 21.654], [0.0, 3.942, 23.081], [1.971, 3.942, 24.508], [1.971, 5.913, 25.934], [0.0, 5.913, 27.361], [0.0, 3.942, 28.788], [1.971, 3.942, 30.215], [1.971, 5.913, 31.642], [0.0, 5.913, 33.069], [3.942, 0.0, 17.373], [5.913, 0.0, 18.8], [5.913, 1.971, 20.227], [3.942, 1.971, 21.654], [3.942, 0.0, 23.081], [5.913, 0.0, 24.508], [5.913, 1.971, 25.934], [3.942, 1.971, 27.361], [3.942, 0.0, 28.788], [5.913, 0.0, 30.215], [5.913, 1.971, 31.642], [3.942, 1.971, 33.069], [3.942, 3.942, 17.373], [5.913, 3.942, 18.8], [5.913, 5.913, 20.227], [3.942, 5.913, 21.654], [3.942, 3.942, 23.081], [5.913, 3.942, 24.508], [5.913, 5.913, 25.934], [3.942, 5.913, 27.361], [3.942, 3.942, 28.788], [5.913, 3.942, 30.215], [5.913, 5.913, 31.642], [3.942, 5.913, 33.069]]}, "superlattice_after_relaxing": {"cell_A": [[7.884, 0.0, 0.0], [0.0, 7.884, 0.0], [0.0, 0.0, 33.782]], "symbols": ["Ge", "Si", "Si", "Si", "Si", "Si", "Si", "Ge", "Si", "Ge", "Si", "Si", "Si", "Ge", "Ge", "Si", "Si", "Si", "Si", "Si", "Si", "Si", "Si", "Si", "Si", "Sn", "Sn", "Si", "Si", "Si", "Si", "Sn", "Ge", "Si", "Si", "Si", "Si", "Ge", "Si", "Si", "Si", "Si", "Si", "Si", "Si", "Sn", "Sn", "Si", "Ge", "Ge", "Ge", "Ge", "Ge", "Ge", "Ge", "Ge", "Ge", "Ge", "Ge", "Ge", "Ge", "Ge", "Ge", "Ge", "Ge", "Ge", "Ge", "Ge", "Ge", "Ge", "Ge", "Ge", "Ge", "Ge", "Ge", "Ge", "Ge", "Ge", "Ge", "Ge", "Ge", "Ge", "Ge", "Ge", "Ge", "Ge", "Ge", "Ge", "Ge", "Ge", "Ge", "Ge", "Ge", "Ge", "Ge", "Ge"], "positions_A": [[0.034, 0.034, 0.756], [2.003, 0.004, 2.171], [1.99, 1.951, 3.521], [0.007, 1.942, 4.842], [0.031, 0.047, 6.26], [1.959, 0.058, 7.594], [1.999, 1.921, 8.985], [0.029, 1.974, 10.318], [0.134, 3.934, 0.622], [1.981, 3.948, 2.14], [1.979, 5.938, 3.545], [0.127, 5.929, 4.999], [7.879, 3.888, 6.214], [1.964, 3.87, 7.597], [1.872, 5.954, 8.902], [7.876, 5.921, 10.353], [3.91, 0.028, 0.749], [5.884, 0.115, 2.04], [5.9, 1.863, 3.565], [3.941, 1.946, 4.901], [3.921, 0.012, 6.296], [5.937, 0.014, 7.599], [5.89, 1.968, 8.978], [3.914, 1.939, 10.347], [3.817, 3.937, 0.616], [5.914, 3.835, 2.002], [5.916, 6.016, 3.584], [3.825, 5.925, 5.0], [3.958, 3.921, 6.25], [5.933, 3.922, 7.589], [6.029, 5.91, 8.9], [3.966, 5.943, 10.399], [0.004, 0.004, 11.786], [1.975, 0.021, 13.216], [1.938, 1.943, 14.596], [0.024, 1.935, 15.993], [0.1, 3.955, 11.65], [1.941, 3.921, 13.19], [1.976, 5.937, 14.568], [0.137, 5.93, 16.033], [3.932, 0.146, 11.873], [5.903, 0.142, 13.151], [5.935, 1.863, 14.705], [3.91, 1.944, 15.945], [3.824, 3.799, 11.739], [5.931, 3.811, 13.11], [5.894, 6.016, 14.663], [3.79, 5.923, 16.054], [0.053, 0.001, 17.41], [1.971, 0.025, 18.883], [1.966, 1.982, 20.293], [-0.026, 1.974, 21.669], [-0.01, -0.006, 23.083], [1.967, 0.001, 24.512], [1.968, 1.972, 25.949], [-0.007, 1.98, 27.38], [-0.021, -0.002, 28.79], [1.971, -0.011, 30.166], [1.978, 1.944, 31.577], [0.064, 1.98, 33.05], [0.028, 3.925, 17.352], [1.968, 3.908, 18.824], [1.973, 5.896, 20.238], [-0.01, 5.905, 21.649], [-0.012, 3.945, 23.091], [1.967, 3.942, 24.514], [1.968, 5.914, 25.946], [-0.011, 5.91, 27.371], [-0.008, 3.952, 28.817], [1.978, 3.962, 30.226], [1.977, 5.952, 31.639], [0.029, 5.927, 33.096], [3.879, 0.018, 17.392], [5.904, -0.011, 18.769], [5.91, 1.969, 20.199], [3.96, 1.974, 21.669], [3.946, -0.004, 23.087], [5.913, -0.002, 24.52], [5.914, 1.975, 25.942], [3.947, 1.978, 27.373], [3.963, -0.0, 28.788], [5.913, 0.007, 30.256], [5.908, 1.977, 31.698], [3.88, 1.951, 33.075], [3.905, 3.91, 17.349], [5.908, 3.943, 18.758], [5.904, 5.906, 20.208], [3.945, 5.904, 21.659], [3.949, 3.942, 23.096], [5.912, 3.945, 24.521], [5.913, 5.911, 25.939], [3.951, 5.914, 27.365], [3.949, 3.952, 28.802], [5.906, 3.949, 30.259], [5.909, 5.923, 31.697], [3.915, 5.953, 33.117]]}, "run_times": ["r²SCAN+rVV10 relaxation of a strained layer in VASP, 2 runs (4 to 32 atoms): 167 to 1,197 s each on 16 vCPUs (AMD EPYC, Intel Xeon).", "r²SCAN and HSE06 levels of a strained layer in VASP, 2 runs (4 to 32 atoms): 337 to 1,077 s each on 16 vCPUs (AMD EPYC, Intel Xeon).", "r²SCAN levels of a strained layer, without and with spin–orbit coupling, in VASP, 2 runs (4 to 32 atoms): 82 to 412 s each on 16 vCPUs (AMD EPYC, Intel Xeon).", "r²SCAN relaxation of the superlattice in VASP (96 atoms): 1,122 s on 60 vCPUs (AMD EPYC)."]}